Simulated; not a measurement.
{"formula": "Ba2Mn2O5", "space_group": "Pbam", "property": "relaxed structure and formation energy", "method": {"name": "r²SCAN+U (U = 1.7 eV on Mn)", "program": "dft", "known_error": "On oxides and halides with a U in our tests, it missed measured formation enthalpies by 0.03 eV per atom and volumes by 1% on average. Its competing phases and elements may have used any of our builds. Put on one zero, their energies agreed within 0.13 meV per atom in nine of ten, but about one magnetic run in fifty ended in another state."}, "notes": ["A learned potential took the relaxation's first steps, and DFT finished it. No distortion of lower symmetry was looked for, except any that an order of spins or orbitals brings, so the crystal may be unstable against one.", "The hull is built from a list of measured and predicted phases of these elements, in the same method. Most of those were relaxed by a learned potential and then loosely by DFT, which in a few left the potential's cell as it was.", "The energies of the metals with a U, and of O₂, F₂ and Cl₂, each have a shift that is fitted to measured formation enthalpies.", "A label such as O1 counts that element's sites, in the structure's order.", "The formation energy is relative to bcc Ba, Mn's fitted energy and O₂'s fitted energy.", "Its gap is called direct or indirect in the zone of the magnetic cell, which is twice as large as the crystal's primitive cell and folds its bands.", "In our tests on oxides, the gap in r²SCAN with a U missed measured ones by 0.5 eV on average, and was about as often too wide as too narrow.", "r²SCAN+U can choose the wrong magnetic order, or give one to a crystal that really has none."], "caution": "Some of these results are doubtful; see the notes after them.", "values": {"formation_energy_eV_per_atom": -2.537, "energy_above_hull_meV_per_atom": 22, "band_gap_eV": 1.8, "gap_is_direct": false, "least_direct_gap_eV": 1.81, "density_g_per_cm3": 6.08, "volume_Å3_per_atom": 14.11, "magnetic_order": "antiferromagnetic", "kind_of_order_is_decided_in_this_method": true, "net_moment_μB_per_formula_unit": 0.0, "dimensions_of_bonding": 3, "is_polar": false, "nearest_neighbours_Å": {"Mn–O": 1.9, "Ba–O": 2.76}, "neighbours": {"Ba": "10 O at 2.76 to 2.92 Å", "Mn": "5 O (1 at 1.90, 3 at 1.96 and 1 at 2.11 Å) [MnO₅ square pyramid]", "O1": "2 Mn at 1.96 Å (180° apart) and 4 Ba at 2.82 Å", "O2": "2 Mn at 1.96 Å (164° apart) and 4 Ba (1 at 2.76, 1 at 2.85 and 2 at 2.92 Å)", "O3": "2 Mn at 1.90 and 2.11 Å (173° apart) and 4 Ba at 2.77 Å"}, "shortest_distances_of_other_pairs_Å": {"Ba–Mn": 3.34, "Ba–Ba": 3.88, "Mn–Mn": 3.88}, "lowest_mixture_of_other_formulas": [{"formula": "Ba8Mn8O21", "space_group": "Pm", "share_of_atoms": 0.685, "formation_energy_eV_per_atom": -2.557, "structure_is_from": "the Materials Project"}, {"formula": "Ba4Mn2O7", "space_group": "Cmce", "share_of_atoms": 0.241, "formation_energy_eV_per_atom": -2.684, "structure_is_by_analogy": true}, {"formula": "MnO", "space_group": "Fm-3m", "share_of_atoms": 0.074, "formation_energy_eV_per_atom": -1.97, "structure_is_from": "the Materials Project"}], "energy_above_that_mixture_meV_per_atom": 7}, "structure": {"cell": {"a": 5.757, "b": 11.357, "c": 3.884}, "sites": [["Ba", "4g", 0.2431, 0.1316, 0], ["Mn", "4h", 0.2288, 0.872, 0.5], ["O", "2b", 0, 0, 0.5], ["O", "4g", 0.2373, 0.3887, 0], ["O", "4h", 0.0193, 0.2642, 0.5]], "relaxed_in": "r²SCAN+U (U = 1.7 eV on Mn)", "before_relaxation": {"source": "a guess, made by putting other elements into another crystal's structure, and relaxing or resizing it with learned potentials", "space_group": "Pbam", "cell": {"a": 5.732, "b": 11.29, "c": 3.899}, "sites": [["Ba", "4g", 0.2443, 0.1299, 0], ["Mn", "4h", 0.2265, 0.8697, 0.5], ["O", "2b", 0, 0, 0.5], ["O", "4g", 0.2333, 0.3887, 0], ["O", "4h", 0.0194, 0.2618, 0.5]]}}, "notes_on_the_results": {"notes": ["Through its 10 O, Ba shares faces with 5 Ba and 4 Mn, edges with 1 Ba and 4 Mn, and corners with 10 Ba. Through its 5 O, Mn shares faces with 4 Ba, edges with 4 Ba, and corners with 5 Mn (Mn–O–Mn 164 to 180°).", "The crystal lies 22 meV per atom above another structure of this formula, one from our own calculations in space group Ama2. That structure has a formation energy of −2.559 eV per atom and 14.7 Å³ per atom, and is listed with 18 atoms in its primitive cell. On its own mesh of k-points, that structure's gap is 2.2 eV in r²SCAN+U (a full calculation may find another magnetic order, and a gap that differs by about 1 eV).", "The relaxed crystal is itself among the listed phases, one built by analogy with a form of Sr₂Mn₂O₅.", "In rougher runs, whose k-points may differ, another magnetic order lies only 1.4 meV per Mn below the one that is given, and has a gap in r²SCAN+U that is about 1.0 eV narrower.", "Occupations of the d shells' natural orbitals, out of 1 for each spin, with U = 1.7 eV on Mn: Mn, majority 1.00, 0.99 × 2, 0.95, 0.49 and minority 0.24, 0.13, 0.12, 0.10 × 2.", "The electrons with a U may settle in several states, and this is the lowest that a search found in this cell."]}, "run_times": {"relaxation_and_ground_state": ["The learned potential PET-OMat, first guess at the structure, which DFT may not use (18 atoms): 11 s on 4 vCPUs (AMD EPYC).", "r²SCAN+U single point, 9 runs (spin-polarised): from 20 s (36 atoms, 12 k-points, light settings) to 32 s (18 atoms, 72 k-points, light settings) on 4 vCPUs (AMD EPYC), summing to 3.7 min.", "r²SCAN+U single point, 14 runs (spin-polarised): from 10 s (18 atoms, 72 k-points, light settings) to 30 s (36 atoms, 80 k-points) on 16 vCPUs (AMD EPYC), summing to 4.3 min.", "r²SCAN+U search for the lowest filling of the orbitals, 2 runs (spin-polarised, light settings): 19 s (36 atoms, 8 k-points) and 37 s (18 atoms, 18 k-points) on 4 vCPUs (AMD EPYC).", "r²SCAN+U relaxation, 4 runs (spin-polarised, 6 steps): from 21 s (18 atoms, 72 k-points) to 25 s (36 atoms, 16 k-points) on 16 vCPUs (AMD EPYC), summing to 92 s.", "r²SCAN+U single point with band energies, 3 runs (36 atoms, 80 k-points, spin-polarised): from 30 s (bands at 13 k-points) to 70 s (bands at 59 k-points) on 16 vCPUs (AMD EPYC), summing to 2.2 min.", "Together these used 2.5 vCPU-hours."]}}